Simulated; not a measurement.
{"film": "amorphous In–Ga oxide (In:Ga = 1:5)", "defect": "an oxygen vacancy", "method": "Plane-wave PAW DFT in VASP 6.6.1, with the potentials In_d, Ga_d_GW, Zn, O and H, at 450 eV, in a periodic amorphous cell of about 72 metal atoms, made self-consistent at the one k-point (¼, ¼, ¼). Each run begins with a rough one in PBEsol, which in a charged cell gives a BRMIX warning, as it starts from neutral atoms. Every run is a single point at a structure that r²SCAN relaxed in our DFT code, in a cell that a learned potential had quenched. A defect's structure is a minimum from a search about one site. It needn't be the lowest there, nor its charge the stable one. The cell has one defect for about 100 O, and a uniform background cancels any charge. Its O are matched to the perfect film's by the least movement, which also names any vacant site, and a distance from the defect is from the nearest of that site and its H. r²SCAN and LAK are meta-GGAs, and HSE06 is a screened hybrid. A shift is a core electron's binding energy, as XPS sees it, less its element's mean in the perfect cell. An initial-state shift has no hole, and is that of the depth of r²SCAN's 1s level, for the metals too. A shift with the hole comes from the cost in total energy of taking an electron from one atom's O 1s, In 3d, Ga 2p or Zn 2p shell and out of the cell, while the valence electrons relax, without spin, and the atoms and the other core electrons are held. That cost less the 1s level's depth is set against its mean over eight O, or two atoms of that metal, drawn at random from the perfect cell, and the difference is added to the initial-state shift. A defect's cell is aligned with the perfect one on the levels of the half of the atoms that lie furthest from the defect. The atoms described are any hydroxyl's O, the nearest metal to any H on metal and, where electrons are trapped, the nearby metal or pair of metals whose spheres gain most s electrons in r²SCAN. Beside an H, those must also match the metals that hold the electrons in our DFT code. If that leaves no O or no metal, the most changed one is added, which is that within 4 Å whose 1s level the defect moves most, up or down. In, Ga and Zn count as bonded to O within 2.65, 2.35 and 2.5 Å, and to H within 2.45, 2.2 and 2.25, and H to O within 1.3.", "film's_making": "The film is modelled by 8 cubic, periodic and stoichiometric cells of 180 atoms, with no surface and no hydrogen of their own. A learned potential cooled each from a melt, at 10 K/ps from 1,900 to 700 K, at no pressure. r²SCAN relaxed the cells to zero pressure, though a cube keeps a shear stress of about 1 GPa, and aged them: it put a vacancy (neutral, and +2) or a proton at each O, or a hydride beside each metal atom, relaxed, undid that and relaxed again, and kept any form that was over 0.04 eV lower with no O–O or metal–metal bond. A wider search can still find lower ones. A sputtered or ALD film isn't made so, and its structure may differ.", "known_errors": "An initial-state shift can have the wrong sign beside a defect: in our first 450 or so defects, r²SCAN's hole added 0.4 to 1.0 eV at a hydroxyl, and took 0.3 to 1.0 eV from a metal with trapped electrons, 0.2 ± 0.1 from a hydride's metal and 0.1 ± 0.2 from an O beside a vacancy. Beside a charged defect that was alone, with no free carriers, the shifts would be roughly 0.2 eV higher for each positive charge and lower for each negative one, which can be 100% of them, and that isn't added. The few drawn atoms leave the zero of the shifts with a hole unsure by about 0.04 eV, or 8% of a shift of 0.5 eV. In five defects' cells, a cutoff of 600 eV or four k-points moved r²SCAN's shifts by at most 0.01 eV, or 2% of their mean size. Between gases, such shifts were within about 5% of those of PySCF with all electrons, though each metal had only two or three gases. No larger cell was tried, and no second code has repeated a film.", "lab_check": "Against hydroxyls' measured O 1s shifts in eight crystalline hydroxides and oxyhydroxides, r²SCAN's were 14% (0.16 eV) off on average, mostly too small, which passes our bar of 25%. LAK's and HSE06's were 12% off. In amorphous InGaZnO₄, ZnGa₂O₄ and ZnAl₂O₄, seven separations of O 1s from a metal's line, less the same in that metal's own oxide, were 92% (0.23 eV) off in r²SCAN, which misses that bar, though the sources themselves scatter by 0.1 to 0.3 eV. The shifts of metal–metal bonds in GaSe and InSe had the right sign and were 33% too small, but are too few for a test. No shift at a vacancy or a hydride was checked.", "series": "XPS shifts: oxygen vacancies in amorphous In–Ga oxide (In:Ga = 1:5)", "cell": {"name": "cell 8, site 111", "atoms_with_no_defect": "In12 Ga60 O108", "side_Å": 12.98, "film's_density_g/cm³": 5.5}, "charge": "+2", "metals_about_the_vacant_site_in_the_perfect_film": "Ga3", "atoms_within_4_Å_of_the_defect_or_described_below,_by_their_numbers_in_this_cell,_xyz_in_Å": "the vacant site: 0.00 0.00 0.00; O 80: 1.14 -1.03 -0.55; Ga 63: -1.36 1.16 0.21; O 139: -0.17 1.20 1.55; O 159: -1.45 -0.04 -1.34; Ga 28: -0.31 -2.02 -0.11; Ga 39: 1.52 0.37 -1.65; O 174: 1.28 1.89 -0.62; Ga 64: 1.74 1.30 1.20; O 152: -2.00 -1.84 0.72; O 153: 1.72 -0.02 2.50; O 147: -1.60 2.51 -1.04; Ga 45: -1.08 1.40 -2.67; O 132: 0.62 -2.86 1.37; O 121: -2.83 0.93 1.33; O 119: 0.50 0.53 -3.22; Ga 25: 0.09 0.17 3.34; Ga 27: -2.67 -0.73 2.11; O 115: -0.71 -3.16 -1.56; O 148: 3.49 0.88 0.66; O 77: -1.30 -1.03 3.27; Ga 24: -3.11 -0.76 -2.03; O 127: 3.11 -0.19 -2.31; Ga 53: 2.46 -2.79 1.25", "about_this_form": ["The film doesn't go back once this defect is undone, so its changes include a lasting rearrangement."], "atoms": [{"line": "O 1s of atom 159", "is": "the most changed O within 4 Å", "neighbours_(and_how_many_O_each_metal_has)": "Ga at 1.93 Å (4 O), Ga at 1.96 Å (4 O), Ga at 2.00 Å (5 O)", "from_the_defect_Å": 1.98, "in_the_perfect_film": "Ga at 1.82 Å (4 O), Ga at 1.90 Å (5 O), Ga at 1.92 Å (5 O)", "moved_from_there_Å": 0.91, "initial-state_shift_in_r²SCAN_eV": 0.56, "of_which_the_change_from_the_perfect_film_eV": 0.69, "shift_with_the_hole_eV": {"r²SCAN": 0.39, "LAK": 0.4, "HSE06": 0.41}}, {"line": "Ga 2p of atom 63", "is": "the most changed metal within 4 Å", "neighbours": "O at 1.79, 1.85, 1.86 and 1.96 Å; nearest metal Ga at 2.90 Å", "from_the_defect_Å": 1.8, "in_the_perfect_film": "O at 1.81, 1.82, 1.86 and 1.86 Å; nearest metal Ga at 2.91 Å", "moved_from_there_Å": 0.54, "initial-state_shift_in_r²SCAN_eV": 0.53, "of_which_the_change_from_the_perfect_film_eV": 0.61, "shift_with_the_hole_eV": {"r²SCAN": 0.5, "LAK": 0.49, "HSE06": 0.51}}], "other_atoms_within_4_Å": {"columns": "the atom (and its neighbours), its distance from the defect in Å, its initial-state shift in r²SCAN, and the change in that from the perfect film, in eV", "rows": ["O 80 (Ga2, was Ga3) 1.63 -0.39 0.33", "O 139 (Ga3) 1.97 -0.14 0.13", "Ga 28 (4 O, was 5 O) 2.05 0.29 0.54", "Ga 39 (4 O, was 5 O) 2.27 -0.03 0.06", "O 174 (Ga3) 2.37 0.44 0.27", "Ga 64 (5 O) 2.48 -0.32 -0.30", "O 152 (Ga3) 2.81 0.60 0.41", "O 153 (InGa2) 3.04 -0.35 -0.53", "O 147 (Ga4) 3.15 0.73 -0.16", "Ga 45 (5 O) 3.21 0.52 0.21", "O 132 (InGa2) 3.23 0.32 0.33", "O 121 (Ga3) 3.26 0.52 0.11", "O 119 (Ga3) 3.30 0.72 0.33", "Ga 25 (5 O, was 4 O) 3.34 -0.17 0.06", "Ga 27 (4 O) 3.48 0.06 0.13", "O 115 (InGa2) 3.60 0.49 0.46", "O 148 (InGa2) 3.66 -0.43 -0.20", "O 77 (InGa2) 3.67 0.00 0.06", "Ga 24 (4 O) 3.79 0.27 0.50", "O 127 (InGa2) 3.88 0.20 0.55", "Ga 53 (4 O) 3.92 0.26 0.06"]}, "initial-state_shifts_in_r²SCAN_of_the_cell's_107_O": {"mean_change_from_the_perfect_film_of_the_14_within_4_Å_eV": 0.2, "greatest_eV": {"here": 0.9, "at_the_same_sites_in_the_perfect_film": 0.89}, "number_over_+0.8_eV": {"here": 2, "at_the_same_sites_in_the_perfect_film": 1}}, "rough_addition_to_the_shifts_beside_the_defect_if_it_were_alone,_with_no_background_or_free_carriers,_as_a_point_charge_in_the_film's_calculated_static_permittivity_eV": 0.44, "mean_seconds_for_one_hole_on_16_vCPUs,_with_the_last_two_starting_from_r²SCAN's_orbitals": {"the start in PBEsol": 252, "r²SCAN": 368, "LAK": 428, "HSE06": 2630}, "run_times": ["r²SCAN ground state, with core levels and field gradients, in VASP, 2 runs (179 to 180 atoms): 716 to 735 s each on 16 vCPUs (AMD EPYC, Intel Xeon).", "single points with a core hole in r²SCAN, then LAK, then HSE06, in VASP, 2 runs (179 atoms): 3,552 to 3,807 s each on 16 vCPUs (Intel Xeon).", "LAK ground state, with core levels and field gradients, in VASP (179 atoms): 1,142 s on 16 vCPUs (AMD EPYC).", "HSE06 ground state, with core levels and field gradients, in VASP (179 atoms): 4,835 s on 16 vCPUs (Intel Xeon)."]}